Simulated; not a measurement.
{"formula": "PrMoO4Br", "space_group": "P-1", "property": "surface energy and band edges", "of": {"face": "(1 0 0)", "termination": "O, with O at 0.28 Å and Br at 1.52 Å beneath it as cut"}, "method": {"name": "r²SCAN on a slab, with HSE06 for the band edges that are marked so", "program": "our DFT code", "known_error": "In our tests on ten faces, ionisation energies were on average 0.4 eV off in HSE06 and 0.8 in r²SCAN, and up to 1.1 and 1.7 too low (MgO), and seven faces' affinities 0.3 and 0.4 eV off on average, and up to 0.9 and 1.2; the surface energy is untested."}, "notes": ["The cut isn't flat, but goes round some atoms.", "The cut breaks 4.9 Pr–O (2.43 Å) bonds per nm², for the two new faces together.", "The band edges leave out the 4f levels of Pr, which may really lie in the gap and set the ionisation energy or the affinity.", "The slab is bare and stoichiometric. A learned potential (PET-OMat) chose its cut and starting positions, from which r²SCAN relaxed it, with its middle held. A reconstruction may have been missed.", "The remaining notes are on the crystal's structure and ground state.", "The crystal lies 9 meV per atom above another structure of this formula, one built by analogy with a form of LaMoO₄Br, in space group Pc.", "A real form can lie above another if it is made at high pressure or temperature. DFT can also misrank two forms, as r²SCAN puts rutile above anatase, and hcp Co above bcc.", "Pr is calculated as trivalent, with its 4f electrons held in the core, so their moment and levels are left out. Its PAW file is pslibrary's, regenerated with an added f projector that was set by agreement with VASP.", "Pr's filled 4f level can really lie above the anions' bands, and narrow the gap greatly.", "The gap in r²SCAN is usually too narrow, unless a real 4f level lies inside it."], "structure": {"cell": {"a": 7.013, "b": 7.493, "c": 11.352, "alpha": 106.46, "beta": 106.72, "gamma": 92.34}, "sites": [["Pr", "2i", 0.1039, 0.3581, 0.2318], ["Pr", "2i", 0.1443, 0.1261, 0.7309], ["Mo", "2i", 0.2334, 0.82, 0.1341], ["Mo", "2i", 0.2742, 0.59, 0.6313], ["O", "2i", 0.1079, 0.0199, 0.1784], ["O", "2i", 0.1246, 0.6645, 0.1991], ["O", "2i", 0.1641, 0.7924, 0.6962], ["O", "2i", 0.1764, 0.7336, 0.9663], ["O", "2i", 0.1825, 0.5104, 0.4622], ["O", "2i", 0.1888, 0.4313, 0.7019], ["O", "2i", 0.4647, 0.3684, 0.3218], ["O", "2i", 0.4932, 0.8699, 0.2065], ["Br", "2i", 0.2451, 0.0373, 0.4818], ["Br", "2i", 0.3068, 0.2899, 0.0197]], "relaxed_in": "r²SCAN", "starting_structure": "a calculated one from the Materials Project", "slab": {"atoms": 84, "thickness_A": 20.0, "surface_cell": {"a": 7.49, "b": 11.35, "gamma": 106.5}}}, "values": {"surface_energy_J_per_m2": 0.34, "ionisation_energy_eV": 7.49, "electron_affinity_eV": 5.06, "ionisation_energy_hse06_eV": 7.94, "electron_affinity_hse06_eV": 4.79, "gap_at_face_eV": 2.42, "tensile_surface_stress_averaged_over_directions_N_per_m": 0.6, "outer_atoms_move_out_from_slab_middle_A": {"O": -0.09}}, "ground_state": {"method": "r²SCAN", "program": "our DFT code", "energy_above_hull_meV_per_atom": 9, "magnetic_order_without_4f_moments": "none"}, "run_times": {"this_property": ["The learned potential PET-OMat, first guess at the structure, which DFT may not use (28 atoms): 11 s on 4 vCPUs (AMD EPYC).", "The learned potential PET-OMat, screening and relaxations of candidate slabs, 4 runs: from 4.5 min (at most 128 atoms, 1 face) to 18 min (at most 128 atoms, 15 faces) on 16 vCPUs (AMD EPYC), summing to 35 min.", "Our DFT code, r²SCAN relaxation in a fixed cell, 8 runs (cell with vacuum): from 39 s (56 atoms, 6 k-points, 8 steps) to 1.9 min (84 atoms, 6 k-points, 10 steps) on 16 vCPUs, summing to 9.6 min.", "Our DFT code, r²SCAN single point, 15 runs: from 8 s (28 atoms, 3×3×3 k-mesh) to 78 s (84 atoms, 6 k-points, cell with vacuum) on 16 vCPUs, summing to 6.0 min.", "Our DFT code, r²SCAN single point with band energies, 6 runs: from 10 s (28 atoms, 24 k-points, bands at 1 k-point) to 2.3 min (84 atoms, 6 k-points, bands at 17 k-points, cell with vacuum) on 16 vCPUs, summing to 6.4 min.", "Our DFT code, HSE06 single point with band energies (28 atoms, 24 k-points, bands at 3 k-points): 3.8 min on 32 vCPUs (Intel Xeon).", "Our DFT code, HSE06 single point, 4 runs (56 atoms, 4 k-points, cell with vacuum): 57 to 86 min each on 16 vCPUs (AMD EPYC), summing to 4.7 h.", "Together these used 93 vCPU-hours.", "These runs were for 4 cuts of its faces together."]}}